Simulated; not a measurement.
{"formula": "CaNiAs", "space_group": "P6_3/mmc", "property": "magnetic ordering temperature, exchange couplings and magnons", "method": {"name": "r²SCAN linear response, with a classical Monte Carlo", "program": "The DFT code and UppASD 6.0.2"}, "notes": ["The spins are turned slightly, with all the electrons free to relax, and the energy is mapped on E = −Σ J e·e over pairs of unit vectors, so a positive J favours parallel spins.", "The Curie–Weiss temperature is much rougher than an ordering temperature, and can have the wrong sign where couplings compete.", "A coupling's neighbours are the number of such pairs that an atom of its first site has, on average."], "caution": "Some of these results are doubtful; see the notes after them.", "structure": {"cell": {"a": 3.984, "c": 8.423}, "sites": [["Ca", "2a", 0, 0, 0], ["Ni", "2c", "1/3", "2/3", 0.25], ["As", "2d", "1/3", "2/3", 0.75]], "relaxed_in": "r²SCAN", "starting_structure": "a calculated one from the Alexandria database"}, "values": {"curie_temperature_K": 42, "mean_field_temperature_K": 51, "curie_weiss_temperature_K": 51, "model_keeps_the_order": true, "magnon_bandwidth_meV": 162, "mean_spins_with_what_they_induce_μB": {"Ni": 0.22}, "chief_couplings": [{"pair": "Ni–Ni", "distance_Å": 3.98, "neighbours": 6, "J_meV": 0.98}, {"pair": "Ni–Ni", "distance_Å": 4.8, "neighbours": 6, "J_meV": 0.34}, {"pair": "Ni–Ni", "distance_Å": 6.24, "neighbours": 6, "J_meV": 0.25}, {"pair": "Ni–Ni", "distance_Å": 6.9, "neighbours": 6, "J_meV": 0.13}, {"pair": "Ni–Ni", "distance_Å": 7.4, "neighbours": 12, "J_meV": 0.18}, {"pair": "Ni–Ni", "distance_Å": 7.97, "neighbours": 6, "J_meV": 0.33}]}, "ground_state": {"method": "r²SCAN", "program": "dft", "energy_above_hull_meV_per_atom": 0, "magnetic_order": "ferromagnetic", "kind_of_order_is_decided_in_this_method": false}, "notes_on_the_results": {"notes": ["No d or f shell in it has a moment of over 0.25 μB, so the model takes the atoms with the largest moments for its spins. Such moments needn't act as rigid spins, so its temperatures may be far off.", "In this calculation it is a metal.", "All of one atom's couplings add up to: Ni +13.1 meV. The model fades them out between 12 and 24 Å, and each sum is of the faded ones, though the chief couplings are given whole.", "In the model this order is stable against every small turn, so no spiral, canting or other order lies lower. But the DFT code, with all the couplings that its k-mesh gives and none faded out, warned that the order is unstable. So it is doubtful that the order holds, though the model keeps it.", "Moments this small change their size as they turn, which the model leaves out, so the temperatures may be wrong by a factor of two or more.", "The magnons are from linear spin-wave theory without anisotropy, and the stiffness D of ħω = Dq² is 293 meV Å². That is an exchange stiffness A of 0.44 pJ/m. But the long waves depend too much on distant couplings for that to be given as a value. The higher magnons would be broadened by the electrons' spin flips. The model holds these small moments at a fixed size, so its magnons may be far off.", "The response is on a k-mesh of 882 points, with a smearing of 0.1 eV.", "A metal's distant couplings converge slowly. In our test on 142 metals of up to 16 atoms, by the force theorem, a k-mesh 1.5 times as fine, with the couplings faded out by 36 Å, changed the mean-field temperature by a median 1%. It changed those stiffnesses and magnon speeds that we would give as values by a median 3%, and one in ten by over 14%, and it reversed the order's stability against small turns in 9 of the metals.", "The remaining notes are on the crystal's structure and ground state.", "The magnetic order is undecided, since the lowest states are too close to rank with confidence. DFT often gives a metal weak moments that the real one lacks, so this one's may not be real."]}, "run_times": {"this_property": ["r²SCAN single point (6 atoms, 196 k-points, spin-polarised, light settings): 8 s on 4 vCPUs (AMD EPYC).", "r²SCAN single point with exchange couplings (6 atoms, 882 k-points, spin-polarised): 3.5 min on 8 vCPUs (Intel Xeon).", "UppASD, classical Heisenberg Monte Carlo temperature scan with the model's ground state and spin waves (2 spins and 1,000 couplings per cell, supercells of some thousands of spins): 6.9 min on 2 vCPUs (Intel Xeon).", "Together these used 42 vCPU-minutes."]}}